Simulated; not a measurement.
{"formula": "MoNi", "space_group": "Cmcm", "property": "electric field gradients and quadrupole couplings", "method": {"name": "r²SCAN", "program": "our DFT code", "known_error": "In our tests on 74 crystals, 83 quadrupole couplings of various elements lay typically 10% from the measured ones, and within 25% four times in five, though small ones can be far off."}, "notes": ["The gradients are for atoms at rest. Vzz is the tensor's principal value of largest size. A coupling is the size of eQVzz/h, for the isotope's tabulated quadrupole moment Q (Stone, IAEA, INDC(NDS)-0833, 2021).", "The gradient at Ni is less sure than the known error says. In our repeats of gradients over 0.3 × 10²¹ V/m² that passed our other checks, our DFT code's and VASP's sizes differed by over a quarter at 17 of 48 sites of Ni and 12 of 44 of Ir, against 4% of all others."], "caution": "Some of these results are doubtful; see the notes after them.", "values": {"sites": {"Mo": {"Vzz_1e21_V_per_m2": 4.87, "asymmetry": 0.21, "Vzz_axis": "along a (towards a neighbouring Mo)", "isotope": "95Mo", "quadrupole_coupling_size_MHz": 2.59, "highest_NQR_line_MHz": 0.771}, "Ni": {"Vzz_1e21_V_per_m2": -0.63, "asymmetry": 0.44, "isotope": "61Ni", "quadrupole_coupling_size_MHz": 2.46, "highest_NQR_line_MHz": 1.27}}}, "structure": {"cell": {"a": 2.56, "b": 9.863, "c": 4.087}, "sites": [["Mo", "4c", 0, 0.165, 0.25], ["Ni", "4c", 0, 0.4341, 0.25]], "relaxed_in": "r²SCAN", "starting_structure": "a calculated one from the Alexandria database"}, "ground_state": {"method": "r²SCAN", "program": "our DFT code", "energy_above_hull_meV_per_atom": 58, "magnetic_order": "none"}, "notes_on_the_results": {"notes": ["By Löwdin's projections, Mo's d orbitals hold 5.39 electrons, and dxy + dx²−y² − (dxz + dyz)/2 − dz² is −0.07, with z along the axis of Vzz. These counts move charge from anions to cations, so they compare only between sites with like neighbours, and to about 0.03 electron. A positive imbalance makes Vzz more positive, but uneven p orbitals, which aren't counted, often outweigh it.", "At Ni, a coarser mesh of k-points may change the gradient by up to a quarter, or by 0.04 × 10²¹ V/m² where it is small.", "The remaining notes are on the crystal's structure and ground state.", "Another structure of this formula, one built by analogy with a form of MoCo, in space group R-3m, lies 14 meV per atom below the crystal."]}, "run_times": {"this_property": ["Our DFT code, r²SCAN single point with electric field gradients, 2 runs (4 atoms): 16 s (7,986 k-points) and 32 s (20,412 k-points) on 16 vCPUs (Intel Xeon).", "Our DFT code, r²SCAN single point (4 atoms, 3,888 k-points): 31 s on 4 vCPUs (Intel Xeon).", "Together these used 15 vCPU-minutes."]}}